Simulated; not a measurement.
{"formula": "ZrAl3", "space_group": "I4/mmm", "property": "relaxed structure and formation energy", "method": {"name": "r²SCAN", "program": "dft", "known_error": "On alloys and other crystals with few anions or none in our tests, it missed measured formation enthalpies by 0.05 eV per atom and volumes by 1.5% on average. Its competing phases and elements may have used any of our builds. Put on one zero, their energies agreed within 0.13 meV per atom in nine of ten, but about one magnetic run in fifty ended in another state."}, "notes": ["A learned potential took the relaxation's first steps, and DFT finished it. No distortion of lower symmetry was looked for, except any that an order of spins or orbitals brings, so the crystal may be unstable against one.", "The hull is built from a list of measured and predicted phases of these elements, in the same method. Most of those were relaxed by a learned potential and then loosely by DFT, which in a few left the potential's cell as it was.", "In our tests the cohesive energies of 22 transition metals missed by 0.4 eV per atom on average, and a compound carries its elements' errors in proportion.", "The states at the Fermi level are averaged over about 0.1 eV.", "A label such as Al1 counts that element's sites, in the structure's order.", "A crystal with this formula and space group has been made, but this one began from another, predicted structure, and needn't have the same arrangement of atoms.", "The formation energy is relative to ω-Zr (lower in r²SCAN than its usual form) and fcc Al.", "The relaxed crystal is itself among the listed phases, one from the Materials Project."], "structure": {"cell": {"a": 3.943, "c": 8.981}, "sites": [["Zr", "2a", 0, 0, 0], ["Al", "2b", 0, 0, 0.5], ["Al", "4d", 0, 0.5, 0.25]], "relaxed_in": "r²SCAN", "before_relaxation": {"source": "a calculated one from the Alexandria database", "space_group": "I4/mmm", "cell": {"a": 3.958, "c": 9.026}, "sites": [["Zr", "2a", 0, 0, 0], ["Al", "2b", 0, 0, 0.5], ["Al", "4d", 0, 0.5, 0.25]]}}, "values": {"formation_energy_eV_per_atom": -0.493, "energy_above_hull_meV_per_atom": 32, "cohesive_energy_eV_per_atom": 4.61, "band_gap_eV": 0.0, "states_at_fermi_level_per_eV_per_atom": 0.31, "unenhanced_sommerfeld_coefficient_mJ_per_K2_per_mol_of_atoms": 0.74, "density_g_per_cm3": 4.09, "volume_Å3_per_atom": 17.46, "magnetic_order": "none", "dimensions_of_bonding": 3, "is_polar": false, "nearest_neighbours_Å": {"Al–Al": 2.79, "Zr–Al": 2.79}, "neighbours": {"Zr": "12 Al (4 at 2.79 and 8 at 2.99 Å) [cuboctahedron]", "Al1": "4 Zr at 2.79 Å and 8 Al at 2.99 Å [cuboctahedron]", "Al2": "8 Al (4 at 2.79 and 4 at 2.99 Å) and 4 Zr at 2.99 Å [cuboctahedron]"}, "shortest_distances_of_other_pairs_Å": {"Zr–Zr": 3.94}, "lowest_mixture_of_other_formulas": [{"formula": "ZrAl2", "space_group": "P6_3/mmc", "share_of_atoms": 0.75, "formation_energy_eV_per_atom": -0.607, "structure_is_from": "the Materials Project"}, {"formula": "Al", "share_of_atoms": 0.25}], "energy_above_that_mixture_meV_per_atom": -38}, "measured": ["Measured on ZrAl3 (tetragonal, I4/mmm): Sommerfeld coefficient 0.675 mJ/(K²·mol of atoms).", "Measured on ZrAl3 (tetragonal, I4/mmm): band gap 0 eV (a metal, no gap).", "Measured on Al3Zr (tetragonal, I4/mmm): density 4.1 g/cm³.", "Measured on Al3Zr (D023 tetragonal (tI16), I4/mmm): formation enthalpy -206.4 kJ/mol (298 K, solution calorimetry in liquid Al).", "Measured on Al3Zr (D023 tetragonal (tI16), I4/mmm): formation enthalpy -206.4 kJ/mol, or -0.5348 eV/atom (298 K, solution calorimetry in liquid Al)."], "notes_on_the_results": {"notes": ["The crystal lies 32 meV per atom above another structure of this formula, a measured one (COD 2100751) in space group I4/mmm too but with its atoms arranged differently. That structure has a formation energy of −0.525 eV per atom and 17.2 Å³ per atom, and is listed with 8 atoms in its primitive cell. On its own mesh of k-points, that structure's gap is zero in r²SCAN.", "No lower state came from starting with parallel or opposed spins."]}, "run_times": {"relaxation_and_ground_state": ["The learned potential PET-MAD, first guess at the structure, which DFT may not use (4 atoms): 9 s on 4 vCPUs (AMD EPYC).", "r²SCAN single point, 7 runs: from 7 s (4 atoms, 128 k-points, spin-polarised) to 15 s (8 atoms, 256 k-points, spin-polarised, light settings) on 4 vCPUs (Intel Xeon), summing to 74 s.", "r²SCAN relaxation (4 atoms, 600 k-points, 5 steps): 9 s on 4 vCPUs (Intel Xeon).", "r²SCAN relaxation (4 atoms, 3,200 k-points, 5 steps): 7 s on 16 vCPUs (AMD EPYC).", "r²SCAN single point with band energies (4 atoms, 600 k-points, bands at 278 k-points): 12 s on 4 vCPUs (Intel Xeon).", "Together these used 8.8 vCPU-minutes."]}}